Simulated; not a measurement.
{"formula": "CaCuScTe2S", "space_group": "Cmcm", "property": "elastic stiffness", "method": {"name": "r²SCAN, from the stresses under strains of about 1% with the atoms relaxed, at 0 K", "program": "dft", "known_error": "In our tests of r²SCAN on semiconductors and insulators without moments, the bulk modulus was typically 6% from the measured one (167 crystals), and the shear modulus 4%, mostly too high (57)."}, "notes": ["The constants are the independent ones, in Voigt's notation, with x along a and y in the plane of a and b.", "The first three moduli are a polycrystal's, as Hill's means of Reuss's and Voigt's bounds, and they give the sound speeds and the Debye temperature. The hydrostatic bulk modulus is a single crystal's, in the limit of zero pressure. The minimum conductivity is Cahill's estimate of what vibrations alone would carry in the same solid fully disordered, at high temperature, and isn't the crystal's.", "An elastically stable crystal can still have unstable vibrations.", "The values leave out spin–orbit coupling.", "The remaining notes are on the crystal's structure and ground state.", "r²SCAN puts Cu's and Ag's filled d levels too high, so such a compound's gap is typically 0.6 to 1.1 eV too narrow, and can close.", "With spin–orbit coupling a gap in r²SCAN is usually too narrow, so it needn't be nearer the real one than the gap without."], "values": {"bulk_modulus_GPa": 55.0, "shear_modulus_GPa": 32.5, "young_modulus_GPa": 81.4, "poisson_ratio": 0.25, "elastically_stable": true, "elastic_constants_GPa": {"C11": 111, "C12": 30.6, "C13": 28.0, "C22": 93.2, "C23": 33.2, "C33": 108, "C44": 28.5, "C55": 24.7, "C66": 38.5}, "density_g_per_cm3": 5.11, "hydrostatic_bulk_modulus_GPa": 55.0, "bulk_modulus_bounds_GPa": [55.0, 55.1], "shear_modulus_bounds_GPa": [31.9, 33.0], "universal_anisotropy_index": 0.18, "bulk_over_shear_modulus": 1.69, "young_moduli_along_x_y_z_GPa": [97.7, 78.3, 93.7], "linear_compressibilities_along_x_y_z_per_TPa": [5.71, 6.84, 5.66], "longitudinal_sound_speed_km_per_s": 4.39, "transverse_sound_speed_km_per_s": 2.52, "mean_sound_speed_km_per_s": 2.8, "debye_temperature_K": 291, "minimum_lattice_thermal_conductivity_W_per_m_K": 0.64}, "structure": {"cell": {"a": 4.045, "b": 13.871, "c": 10.107}, "sites": [["Ca", "4c", 0, 0.2793, 0.25], ["Cu", "4c", 0, 0.5159, 0.25], ["Sc", "4a", 0, 0, 0], ["Te", "8f", 0, 0.3557, 0.5614], ["S", "4c", 0, 0.9307, 0.25]], "relaxed_in": "r²SCAN", "starting_structure": "a calculated one from the Open Quantum Materials Database"}, "ground_state": {"method": "r²SCAN", "program": "dft", "energy_above_hull_meV_per_atom": 70, "magnetic_order": "none"}, "run_times": {"this_property": ["r²SCAN relaxation in a fixed cell for the elastic constants, 7 runs (12 atoms, 180 k-points): from 16 s (2 steps) to 37 s (5 steps) on 16 vCPUs, summing to 3.4 min."]}}